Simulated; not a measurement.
{"formula": "GeF3", "space_group": "Fm-3m", "property": "surface energy and band edges", "of": {"face": "(2 1 0)", "termination": "F, with F at 0.81 Å and Ge2F2 at 1.61 Å beneath it as cut"}, "method": {"name": "r²SCAN on a slab, with HSE06 for the band edges that are marked so", "program": "dft", "known_error": "In our tests on ten faces, ionisation energies were on average 0.4 eV off in HSE06 and 0.8 in r²SCAN, and up to 1.1 and 1.7 too low (MgO), and seven faces' affinities 0.3 and 0.4 eV off on average, and up to 0.9 and 1.2; the surface energy is untested."}, "notes": ["The cut isn't flat, but goes round some atoms.", "The cut breaks 8.3 Ge–F (2.22 Å) bonds per nm², for the two new faces together.", "The slab is bare and stoichiometric. A learned potential (PET-OMat) chose its cut and starting positions, from which r²SCAN relaxed it, with its middle held. A reconstruction may have been missed.", "The remaining notes are on the crystal's structure and ground state.", "The gap of a halide in r²SCAN is typically 25 to 35% too narrow, by our tests."], "caution": "Some of these results are doubtful; see the notes after them.", "values": {"surface_energy_J_per_m2": 0.05, "ionisation_energy_eV": 8.35, "electron_affinity_eV": 4.07, "ionisation_energy_hse06_eV": 8.88, "electron_affinity_hse06_eV": 3.72, "gap_at_face_eV": 4.28, "tensile_surface_stress_averaged_over_directions_N_per_m": 0.7, "outer_atoms_move_out_from_slab_middle_A": {"F": -1.25}}, "structure": {"cell": {"a": 8.053}, "sites": [["Ge", "4a", 0, 0, 0], ["Ge", "4b", 0.5, 0.5, 0.5], ["F", "24e", 0.2241, 0, 0]], "relaxed_in": "r²SCAN", "starting_structure": "a calculated one, made by putting other elements into a structure from the Materials Project or the Crystallography Open Database and relaxing it with the learned potential PET-OMat", "slab": {"atoms": 72, "thickness_A": 16.2, "surface_cell": {"a": 8.05, "b": 9.86, "gamma": 114.1}}}, "ground_state": {"method": "r²SCAN", "program": "dft", "energy_above_hull_meV_per_atom": 34, "magnetic_order": "none"}, "notes_on_the_results": {"notes": ["Relaxing moves F atoms by up to 1.6 Å, so the values are of a face that has rearranged, and may no longer end as it was cut.", "The face is weakly bound and r²SCAN lacks long-range dispersion forces, so its surface energy may be too low.", "The remaining notes are on the crystal's structure and ground state.", "Only estimates put some other structures of this formula higher, so one may still be lower. They rest partly on a stored DFT result in the DFT code's r²SCAN+rVV10, shifted by a fit to the scale of the DFT code's r²SCAN, and partly on a structure that a learned potential relaxed, and DFT didn't."]}, "run_times": {"this_property": ["The learned potential PET-OMat, first guess at the structure, which DFT may not use (8 atoms): 10 s on 4 vCPUs (AMD EPYC).", "The learned potential PET-OMat, screening and relaxations of candidate slabs, 3 runs (at most 128 atoms): from 3.8 min (1 face) to 13 min (7 faces) on 16 vCPUs (AMD EPYC), summing to 21 min.", "r²SCAN relaxation in a fixed cell (24 atoms, 9 k-points, cell with vacuum, 6 steps): 21 s on 4 vCPUs (AMD EPYC).", "r²SCAN relaxation in a fixed cell, 7 runs (cell with vacuum): from 14 s (40 atoms, 9 k-points, 8 steps) to 48 s (80 atoms, 6 k-points, 14 steps) on 16 vCPUs (AMD EPYC), summing to 3.3 min.", "r²SCAN single point, 7 runs: from 6 s (8 atoms, 96 k-points) to 35 s (40 atoms, 16 k-points, cell with vacuum) on 4 vCPUs, summing to 2.0 min.", "r²SCAN single point, 6 runs (cell with vacuum): from 16 s (48 atoms, 12 k-points) to 30 s (72 atoms, 9 k-points) on 16 vCPUs (AMD EPYC), summing to 2.2 min.", "r²SCAN single point with band energies, 4 runs (cell with vacuum): from 22 s (40 atoms, 16 k-points, bands at 17 k-points) to 61 s (80 atoms, 12 k-points, bands at 18 k-points) on 16 vCPUs (AMD EPYC), summing to 3.0 min.", "r²SCAN single point with band energies (8 atoms, 4×4×4 k-mesh, bands at 1 k-point): 5 s on 4 vCPUs (AMD EPYC).", "HSE06 single point (8 atoms, 4×4×4 k-mesh): 7 s on 16 vCPUs (AMD EPYC).", "HSE06 single point, 2 runs (cell with vacuum): 21 s (24 atoms, 9 k-points) and 56 s (48 atoms, 4 k-points) on 16 vCPUs (AMD EPYC).", "Together these used 8.3 vCPU-hours.", "These runs were for 4 cuts of its faces together."]}}